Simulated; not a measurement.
{"formula": "Sr3CaMn2O5S2", "space_group": "I-4m2", "property": "electric field gradients and quadrupole couplings", "method": {"name": "r²SCAN", "program": "dft", "known_error": "In our tests on 74 crystals, none a known magnet or with a U, 83 quadrupole couplings lay typically 10% from the measured ones, but small ones can be far off, and in four salts with nearly degenerate d orbitals Fe's Mössbauer splittings were mostly 1.6 to 3 times too large."}, "notes": ["The gradients are for atoms at rest. Vzz is the tensor's principal value of largest size. A coupling is the size of eQVzz/h, for the isotope's tabulated quadrupole moment Q (Stone, IAEA, INDC(NDS)-0833, 2021). A site's number counts its element's sites in the structure's order.", "The gradients are those of the magnetic state, whose order, uneven filling of the orbitals or slight distortion can give a site a gradient or an asymmetry that the structure's symmetry forbids. Where it makes a site's atoms differ, the largest is given. An NQR line leaves out the hyperfine field of that order, which would split it.", "The remaining notes are on the crystal's structure and ground state.", "r²SCAN can choose the wrong magnetic order, or give one to a crystal that really has none."], "caution": "The crystal's structure or ground state is in some doubt; see the notes after the results.", "structure": {"cell": {"a": 3.836, "c": 29.245}, "sites": [["Sr", "2a", 0, 0, 0], ["Sr", "4e", 0, 0, 0.1315], ["Ca", "2c", 0, 0.5, 0.25], ["Mn", "4e", 0, 0, 0.4326], ["O", "2b", 0, 0, 0.5], ["O", "4f", 0, 0.5, 0.0751], ["O", "4f", 0, 0.5, 0.575], ["S", "4e", 0, 0, 0.3148]], "relaxed_in": "r²SCAN", "starting_structure": "a calculated one from the Alexandria database"}, "values": {"sites": {"Sr1": {"Vzz_1e21_V_per_m2": 3.4, "asymmetry": 0.0, "isotope": "87Sr", "quadrupole_coupling_size_MHz": 25.1, "highest_NQR_line_MHz": 4.18}, "Sr2": {"Vzz_1e21_V_per_m2": -1.34, "asymmetry": 0.27, "isotope": "87Sr", "quadrupole_coupling_size_MHz": 9.9, "highest_NQR_line_MHz": 1.64}, "Ca": {"Vzz_1e21_V_per_m2": -3.5, "asymmetry": 0.0, "isotope": "43Ca", "quadrupole_coupling_size_MHz": 3.45, "highest_NQR_line_MHz": 0.739}, "Mn": {"Vzz_1e21_V_per_m2": -5.78, "asymmetry": 0.0, "Vzz_axis": "along c (towards a neighbouring O)", "isotope": "55Mn", "quadrupole_coupling_size_MHz": 46.1, "highest_NQR_line_MHz": 13.8}, "O1": {"Vzz_1e21_V_per_m2": 4.92, "asymmetry": 0.0, "isotope": "17O", "quadrupole_coupling_size_MHz": 3.05, "highest_NQR_line_MHz": 0.914}, "O2": {"Vzz_1e21_V_per_m2": 8.16, "asymmetry": 0.6, "isotope": "17O", "quadrupole_coupling_size_MHz": 5.05, "highest_NQR_line_MHz": 1.43}, "O3": {"Vzz_1e21_V_per_m2": 8.16, "asymmetry": 0.6, "isotope": "17O", "quadrupole_coupling_size_MHz": 5.05, "highest_NQR_line_MHz": 1.43}, "S": {"Vzz_1e21_V_per_m2": 2.06, "asymmetry": 0.09, "isotope": "33S", "quadrupole_coupling_size_MHz": 3.46, "highest_NQR_line_MHz": 1.73}}}, "ground_state": {"method": "r²SCAN", "program": "dft", "energy_above_hull_meV_per_atom": 92, "magnetic_order": "antiferromagnetic"}, "notes_on_the_results": {"notes": ["By Löwdin's projections, Mn's d orbitals hold 5.15 electrons, and dxy + dx²−y² − (dxz + dyz)/2 − dz² is −0.49, with z along the axis of Vzz. These counts move charge from anions to cations, so they compare only between sites with like neighbours, and to about 0.03 electron. A positive imbalance makes Vzz more positive, but uneven p orbitals, which aren't counted, often outweigh it.", "The remaining notes are on the crystal's structure and ground state.", "Against the structure on which the magnetic orders were first compared, the lowest one's relaxation strains the crystal by up to 2.5%.", "Without a U, the gap in r²SCAN of a compound with moments on an open d shell can be several times too narrow."]}, "run_times": {"this_property": ["r²SCAN single point with electric field gradients (26 atoms, 96 k-points, spin-polarised): 41 s on 16 vCPUs (AMD EPYC).", "r²SCAN single point (26 atoms, 96 k-points, spin-polarised): 48 s on 16 vCPUs (AMD EPYC).", "Together these used 24 vCPU-minutes."]}}